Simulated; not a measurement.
{"formula": "HgGa2Se4", "space_group": "I-4", "property": "relaxed structure and ground state", "method": {"name": "revPBE", "program": "dft", "in_general": "The crystal is relaxed with density functional theory in a plane-wave PAW code, using revPBE, a GGA functional, with spin. DFT starts from a learned potential's guess (PET-MAD or PET-OMat) where that lies near the starting structure, and from the starting structure too where the guess goes far. A few collinear magnetic orders are tried wherever a moment survives, and the relaxation keeps the starting symmetry unless such an order lowers it. All this is at 0 K, for perfectly ordered crystals, without zero-point energy, spin–orbit coupling, a Hubbard U or long-range dispersion forces."}, "structure": {"cell": {"a": 5.965, "c": 11.122}, "sites": [["Hg", "2a", 0, 0, 0], ["Ga", "2b", 0, 0, 0.5], ["Ga", "2c", 0, 0.5, 0.25], ["Se", "8g", 0.2291, 0.2327, 0.6372]], "relaxed_in": "revPBE", "starting_structure": "a calculated one from the Materials Project", "before_relaxation": {"space_group": "I-4", "cell": {"a": 5.803, "c": 10.873}, "sites": [["Hg", "2a", 0, 0, 0], ["Ga", "2b", 0, 0, 0.5], ["Ga", "2c", 0, 0.5, 0.25], ["Se", "8g", 0.225, 0.237, 0.6388]]}}, "values": {"volume_Å3_per_atom": 28.27, "density_g_per_cm3": 5.5, "formation_energy_eV_per_atom": -0.455, "band_gap_eV": 0.94, "least_direct_gap_eV": 0.94, "magnetic_order": "none"}, "notes_on_the_results": {"notes": ["Relaxed HgGa₂Se₄: space group I-4, 7 atoms in the primitive cell, 28.27 Å³ per atom, 5.50 g/cm³", "Neighbours: Hg has 4 Se at 2.74 Å [HgSe₄ tetrahedron]. Ga1 has 4 Se at 2.47 Å [GaSe₄ tetrahedron, angles 104 to 112°]. Ga2 has 4 Se at 2.47 Å [GaSe₄ tetrahedron, angles 105 to 119°]. Se has 2 Ga at 2.47 Å (111° apart) and 1 Hg at 2.74 Å.", "Formation energy: −0.455 eV per atom, from fcc Hg (space group Fm-3m; revPBE puts this form 1 meV per atom lower than α-Hg), α-Ga (space group Cmce) and trigonal Se (space group P3_121).", "Magnetism: no moments survive from a start with parallel spins.", "Band gap (revPBE): 0.94 eV, direct, at Γ."]}, "run_times": {"this_calculation": ["revPBE single point, 3 runs (7 atoms): from 10 s (200 k-points) to 16 s (256 k-points) on 4 vCPUs (Intel Xeon), summing to 37 s.", "revPBE relaxation, 2 runs (7 atoms): 10 s (5×5×5 k-mesh, 2 steps) and 13 s (4×4×4 k-mesh, 6 steps) on 4 vCPUs (Intel Xeon).", "revPBE single point with band energies, 2 runs (7 atoms, 128 k-points): 8 s (bands at 3 k-points) and 18 s (bands at 97 k-points) on 4 vCPUs (Intel Xeon).", "Together these used 5.7 vCPU-minutes."]}}